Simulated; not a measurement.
{"formula": "CrSiAsO", "space_group": "P4/nmm", "property": "lattice thermal conductivity", "of": {"temperature_K": 300}, "method": {"name": "harmonic phonons by finite displacements in r²SCAN", "program": "Our DFT code for the forces and phonopy 4.13 for the interpolation, with our own scripts for the force constants and sums", "known_error": "In our tests of r²SCAN, 11 of 136 crystals with a measured structure had an imaginary mode, and in 7 crystals whose lowest mode was at 20i to 73i cm⁻¹, VASP's lay within 9 cm⁻¹ of it."}, "notes": ["Its magnetic state has less symmetry than its space group, as has any distortion that comes with it, which can split modes, and where it makes two kinds of one named point, the softer is listed.", "The electrons are smeared by 0.15 eV, which weakens any anomaly that comes from the Fermi surface.", "The k-points can move a metal's low modes far: in our tests a denser mesh raised one by half in one metal, and made a large imaginary one real in another.", "Wavevectors q are in the reciprocal axes of the conventional cell.", "The remaining notes are on the crystal's structure and ground state.", "r²SCAN can give a metal moments that are too large, or that the real one lacks, and can choose the wrong order."], "caution": "The crystal's structure or ground state is in some doubt; see the notes after the results.", "structure": {"origin_choice": 2, "cell": {"a": 4.073, "c": 8.624}, "sites": [["Cr", "2c", 0.25, 0.25, 0.5116], ["Si", "2a", 0.75, 0.25, 0], ["As", "2c", 0.25, 0.25, 0.841], ["O", "2b", 0.75, 0.25, 0.5]], "relaxed_in": "r²SCAN", "starting_structure": "a calculated one from the Open Quantum Materials Database"}, "values": {"conductivity_W_per_m_K": null}, "ground_state": {"method": "r²SCAN", "program": "our DFT code", "energy_above_hull_meV_per_atom": 684, "magnetic_order": "antiferromagnetic"}, "notes_on_the_results": {"notes": ["No conductivity was calculated, since the Boltzmann equation needs every phonon to be real.", "There are imaginary modes at 1 of the 7 wavevectors that were calculated. The lowest calculated mode is 46i cm⁻¹ at q = (1/3, 1/3, 0). It has 71% of its kinetic energy on As and 29% on Si, and moves the atoms mostly perpendicular to c. So in r²SCAN the crystal would distort at 0 K, but that functional can invent such a mode in a magnetic metal. In our test it gave a stable ferromagnet (hcp Co) a mode of about 250i cm⁻¹ in two codes, where PBEsol has a real one at 266 cm⁻¹.", "The remaining notes are on the crystal's structure and ground state.", "Another structure of this formula, one from OQMD in space group Pmc2_1, lies 260 meV per atom below the crystal.", "In its magnetic order, a distortion strains the crystal by up to 1.5%, which is averaged out in the structure that is given."]}, "run_times": {"this_property": ["Our DFT code, r²SCAN single point, 56 runs (spin-polarised): from 21 s (16 atoms, 288 k-points) to 4.4 min (32 atoms, 384 k-points) on 16 vCPUs (AMD EPYC), summing to 1.7 h.", "phonopy, phonon spectrum and thermal properties from given force constants (8 atoms): 1 s on 4 vCPUs (AMD EPYC).", "phonopy, phonon density of states from given force constants (8 atoms): 2 s on 4 vCPUs (AMD EPYC).", "Together these used 28 vCPU-hours."]}}